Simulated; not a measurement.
{"material": "Sr(001) on Mo₂C(111) (ζ-Fe₂N structure)", "family": "metal films on conducting carbides and nitrides", "design": {"metal": "Sr(001)", "substrate": "Mo2C(111)"}, "interface": "Sr(001) on Mo₂C(111) (ζ-Fe₂N structure)", "metal_structure": "fcc", "model": "A clean film on a clean face, at 0 K. It is strained to a common cell with at least six of its atoms to a layer, and never to a smaller one or a multiple of that, even where the two lattices match, so it usually meets the face at many different sites. The work of adhesion is the work to part them, or twice the metal's surface energy if that is less. The contact angle follows from it by the Young–Dupré equation.", "method": "r²SCAN+rVV10 with PAW at 450 eV, in the DFT code. The learned potential PET-MAD searched for the face's reconstruction and the film's placing, and DFT relaxed the lowest that it found, with the ceramic's lower half held and the film's outer layers rigid. There is no dipole correction. Each material's crystal and surface energy, and an insulator's band edges, were calculated once beforehand, and aren't among this design's timed runs.", "check_against_measurements": {"summary": "The work of adhesion was compared with published wetting, mostly read at second hand (Samsonov 1980, Xiao 1996, Nicholas 1998, Frage 2002, and others). Nearly all is of liquid drops, whose works were divided by 0.78, the median ratio of the liquids' measured tensions to the calculated surface energies. Only six pairs on these crystals were scored, too few for a verdict. Changes between Ag, Cu, Co and Ni on TiN were 0.89 J/m² off, against 1.68 for predicting none. The one change of substrate was 2.7 J/m² off, against a single doubtful angle for Co on ZrN, so the least change is supported only for a change of metal. On TiN and TiC, Ag, Cu, Co and Sn came out 0.5 to 1.2 J/m² too high. Pairs that reacted in the laboratory or were disputed were left out, though some are allowed here, such as Co on TiC. The angle was not scored, and the height is unchecked. Those six are all on the rock salt structure. Two that were found later, Cu on Mo₂C and Ag on Ti₂SnC, were missed by 0.1 and 0.2 J/m². The second was calculated to wet fully, so its value is just twice silver's surface energy. The other structures are unchecked, as are films of Sb, Bi and compounds.", "properties": {"work of adhesion": {"bar": "missed, with an error in a change of 1.30 J/m² where at most 0.45 was allowed, on 4 independent changes where 8 were needed", "least_change_taken_as_resolved": "1.5 J/m²"}}}, "caution": "Some of these results are doubtful; see the notes after them.", "work_of_adhesion_J_per_m2": 0.84, "work_to_part_J_per_m2": 1.87, "work_to_part_before_sides_relax_J_per_m2": 2.19, "work_to_part_by_PET_MAD_J_per_m2": 1.52, "given_back_as_sides_relax_J_per_m2": {"film": 0.26, "ceramic": 0.07}, "contact_angle_degrees": 0, "metal_surface_energy_J_per_m2": 0.42, "ceramic_surface_energy_mean_of_both_faces_J_per_m2": 3.09, "first_layer_above_highest_ceramic_atom_angstrom": 1.63, "first_layer_to_nearest_ceramic_atom": {"Sr–Mo": {"least_angstrom": 3.03, "mean_angstrom": 3.2, "film_atoms": 8, "film_atoms_near_the_least": 7, "near_means_within_angstrom": 0.35}, "Sr–C": {"least_angstrom": 2.61, "mean_angstrom": 3.01, "film_atoms": 8, "film_atoms_near_the_least": 6, "near_means_within_angstrom": 0.35}}, "in_the_top_angstrom_of_a_cell_of_the_bare_face": "3 Mo and 2 C", "area_angstrom2": 146.9, "film_principal_strains": [0.0514, -0.0504], "angle_as_laid_between_film_shortest_in_plane_bond_and_face_shortest_repeat_degrees": 12.3, "k_mesh": [2, 2, 1], "crystals": ["Mo₂C is indexed in Pbcn, with a = 4.718 Å, b = 6.040 Å, c = 5.197 Å, as DFT relaxed it. It started from the Materials Project's entry mp-1552, which PET-MAD relaxed first."], "structure_relaxed_by_PET_MAD": {"cell_angstrom": [[-10.191, 6.978, 0.0], [-10.868, -6.978, 0.0], [0.0, 0.0, 30.691]], "elements": ["Mo", "Mo", "Mo", "Mo", "Mo", "Mo", "Mo", "Mo", "Mo", "C", "C", "C", "C", "C", "C", "Mo", "Mo", "Mo", "Mo", "Mo", "Mo", "C", "C", "C", "C", "C", "C", "Mo", "Mo", "Mo", "Mo", "Mo", "Mo", "Mo", "Mo", "Mo", "Mo", "Mo", "Mo", "Mo", "Mo", "Mo", "Mo", "Mo", "Mo", "C", "C", "C", "C", "C", "C", "Mo", "Mo", "Mo", "Mo", "Mo", "Mo", "C", "C", "C", "C", "C", "C", "Mo", "Mo", "Mo", "Mo", "Mo", "Mo", "Mo", "Mo", "Mo", "Mo", "Mo", "Mo", "Mo", "Mo", "Mo", "Mo", "Mo", "Mo", "C", "C", "C", "C", "C", "C", "Mo", "Mo", "Mo", "Mo", "Mo", "Mo", "C", "C", "C", "C", "C", "C", "Mo", "Mo", "Mo", "Mo", "Mo", "Mo", "Mo", "Mo", "Mo", "Sr", "Sr", "Sr", "Sr", "Sr", "Sr", "Sr", "Sr", "Sr", "Sr", "Sr", "Sr", "Sr", "Sr", "Sr", "Sr", "Sr", "Sr", "Sr", "Sr", "Sr", "Sr", "Sr", "Sr", "Sr", "Sr", "Sr", "Sr", "Sr", "Sr", "Sr", "Sr"], "positions_angstrom": [[-11.291, 0.836, 5.5], [-4.272, 0.836, 5.5], [-18.311, 0.836, 5.5], [-8.486, 0.463, 6.064], [-1.466, 0.463, 6.064], [-15.506, 0.463, 6.064], [-6.262, -1.49, 6.278], [-9.433, 5.487, 6.278], [-13.281, -1.49, 6.278], [-9.851, 2.102, 6.064], [-13.7, -4.876, 6.064], [-16.871, 2.102, 6.064], [-11.465, 5.328, 6.086], [-15.313, -1.649, 6.086], [-8.293, -1.649, 6.086], [-3.3, -1.716, 6.608], [-17.339, -1.716, 6.608], [-10.319, -1.716, 6.608], [-11.352, 3.382, 6.91], [-15.2, -3.595, 6.91], [-8.18, -3.595, 6.91], [-13.432, 3.217, 6.891], [-6.412, 3.217, 6.891], [-10.26, -3.76, 6.891], [-4.776, -0.235, 7.039], [-18.816, -0.235, 7.039], [-11.796, -0.235, 7.039], [-8.456, 3.144, 7.264], [-12.304, -3.834, 7.264], [-15.476, 3.144, 7.264], [-13.312, 1.204, 7.472], [-6.292, 1.204, 7.472], [-10.14, -5.774, 7.472], [-10.313, 0.91, 8.03], [-3.293, 0.91, 8.03], [-17.332, 0.91, 8.03], [-11.351, 6.031, 8.271], [-15.2, -0.946, 8.271], [-8.18, -0.946, 8.271], [-5.282, -1.238, 8.809], [-8.453, 5.739, 8.809], [-12.301, -1.238, 8.809], [-13.262, 3.809, 9.06], [-6.242, 3.809, 9.06], [-10.09, -3.168, 9.06], [-13.754, 0.193, 9.286], [-6.734, 0.193, 9.286], [-10.583, -6.784, 9.286], [-5.149, -3.296, 9.286], [-8.32, 3.682, 9.286], [-12.168, -3.296, 9.286], [-10.398, 3.549, 9.51], [-14.247, -3.429, 9.51], [-7.227, -3.429, 9.51], [-8.158, 1.657, 9.858], [-12.0, -5.316, 9.875], [-15.174, 1.664, 9.905], [-10.243, 1.508, 10.065], [-3.215, 1.508, 10.061], [-17.255, 1.523, 10.094], [-11.839, 4.983, 10.066], [-15.683, -2.001, 10.079], [-8.67, -2.003, 10.079], [-12.32, 1.388, 10.295], [-5.292, 1.392, 10.255], [-9.138, -5.586, 10.307], [-3.097, -0.554, 10.546], [-17.105, -0.538, 10.55], [-10.109, -0.558, 10.549], [-10.414, 6.178, 11.051], [-14.257, -0.811, 11.063], [-7.241, -0.814, 11.06], [-5.028, -2.716, 11.33], [-8.172, 4.267, 11.299], [-12.067, -2.735, 11.319], [-12.262, 3.946, 11.864], [-16.082, -3.03, 11.902], [-9.079, -3.01, 11.9], [-10.073, 1.97, 12.095], [-3.07, 1.976, 12.089], [-17.085, 2.037, 12.152], [-3.555, -1.605, 12.344], [-17.588, -1.575, 12.34], [-10.584, -1.588, 12.333], [-12.132, 1.933, 12.424], [-5.117, 1.937, 12.398], [-8.966, -5.026, 12.433], [-14.205, 1.795, 12.521], [-7.187, 1.786, 12.446], [-11.048, -5.209, 12.541], [-5.038, -0.086, 12.722], [-19.057, -0.086, 12.732], [-12.084, -0.102, 12.759], [-10.19, 6.794, 13.307], [-14.105, -0.155, 13.325], [-7.096, -0.149, 13.203], [-8.691, 3.029, 13.252], [-12.617, -3.944, 13.232], [-15.667, 3.164, 13.222], [-2.029, -0.43, 13.139], [-16.152, -0.336, 13.172], [-9.154, -0.352, 13.19], [-9.973, 4.682, 13.207], [-13.881, -2.268, 13.35], [-6.841, -2.218, 13.394], [-4.233, -2.424, 14.025], [-7.222, 4.254, 13.872], [-11.243, -2.65, 13.894], [-21.385, 6.355, 16.134], [-15.54, 1.976, 15.664], [-15.531, -1.951, 16.068], [-19.128, 2.77, 15.127], [-19.867, -0.866, 15.848], [-23.559, 1.573, 15.466], [-11.725, 2.888, 15.032], [-17.002, 7.667, 15.691], [-9.425, 2.237, 18.961], [-14.308, 5.2, 18.097], [-13.388, 1.068, 19.187], [-18.372, 4.706, 19.015], [-17.454, 0.343, 19.134], [-22.407, 3.676, 19.022], [-21.51, -0.486, 19.372], [-26.384, 2.67, 19.236], [-21.02, 6.376, 22.159], [-15.924, 2.888, 22.159], [-14.819, -1.473, 22.159], [-19.915, 2.015, 22.159], [-18.81, -2.346, 22.159], [-23.906, 1.143, 22.159], [-11.933, 3.76, 22.159], [-17.029, 7.248, 22.159], [-9.385, 2.015, 25.192], [-14.481, 5.504, 25.192], [-13.376, 1.143, 25.192], [-18.472, 4.632, 25.192], [-17.367, 0.271, 25.192], [-22.463, 3.76, 25.192], [-21.358, -0.601, 25.192], [-26.454, 2.888, 25.192]]}, "structure_relaxed_by_DFT": {"cell_angstrom": [[-10.191, 6.978, 0.0], [-10.868, -6.978, 0.0], [0.0, 0.0, 30.691]], "elements": ["Mo", "Mo", "Mo", "Mo", "Mo", "Mo", "Mo", "Mo", "Mo", "C", "C", "C", "C", "C", "C", "Mo", "Mo", "Mo", "Mo", "Mo", "Mo", "C", "C", "C", "C", "C", "C", "Mo", "Mo", "Mo", "Mo", "Mo", "Mo", "Mo", "Mo", "Mo", "Mo", "Mo", "Mo", "Mo", "Mo", "Mo", "Mo", "Mo", "Mo", "C", "C", "C", "C", "C", "C", "Mo", "Mo", "Mo", "Mo", "Mo", "Mo", "C", "C", "C", "C", "C", "C", "Mo", "Mo", "Mo", "Mo", "Mo", "Mo", "Mo", "Mo", "Mo", "Mo", "Mo", "Mo", "Mo", "Mo", "Mo", "Mo", "Mo", "Mo", "C", "C", "C", "C", "C", "C", "Mo", "Mo", "Mo", "Mo", "Mo", "Mo", "C", "C", "C", "C", "C", "C", "Mo", "Mo", "Mo", "Mo", "Mo", "Mo", "Mo", "Mo", "Mo", "Sr", "Sr", "Sr", "Sr", "Sr", "Sr", "Sr", "Sr", "Sr", "Sr", "Sr", "Sr", "Sr", "Sr", "Sr", "Sr", "Sr", "Sr", "Sr", "Sr", "Sr", "Sr", "Sr", "Sr", "Sr", "Sr", "Sr", "Sr", "Sr", "Sr", "Sr", "Sr"], "positions_angstrom": [[-11.291, 0.836, 5.5], [-4.272, 0.836, 5.5], [-18.311, 0.836, 5.5], [-8.486, 0.463, 6.064], [-1.466, 0.463, 6.064], [-15.506, 0.463, 6.064], [-6.262, -1.49, 6.278], [-9.433, 5.487, 6.278], [-13.281, -1.49, 6.278], [-9.851, 2.102, 6.064], [-13.7, -4.876, 6.064], [-16.871, 2.102, 6.064], [-11.465, 5.328, 6.086], [-15.313, -1.649, 6.086], [-8.293, -1.649, 6.086], [-3.3, -1.716, 6.608], [-17.339, -1.716, 6.608], [-10.319, -1.716, 6.608], [-11.352, 3.382, 6.91], [-15.2, -3.595, 6.91], [-8.18, -3.595, 6.91], [-13.432, 3.217, 6.891], [-6.412, 3.217, 6.891], [-10.26, -3.76, 6.891], [-4.776, -0.235, 7.039], [-18.816, -0.235, 7.039], [-11.796, -0.235, 7.039], [-8.456, 3.144, 7.264], [-12.304, -3.834, 7.264], [-15.476, 3.144, 7.264], [-13.312, 1.204, 7.472], [-6.292, 1.204, 7.472], [-10.14, -5.774, 7.472], [-10.313, 0.91, 8.03], [-3.293, 0.91, 8.03], [-17.332, 0.91, 8.03], [-11.351, 6.031, 8.271], [-15.2, -0.946, 8.271], [-8.18, -0.946, 8.271], [-5.282, -1.238, 8.809], [-8.453, 5.739, 8.809], [-12.301, -1.238, 8.809], [-13.262, 3.809, 9.06], [-6.242, 3.809, 9.06], [-10.09, -3.168, 9.06], [-13.754, 0.193, 9.286], [-6.734, 0.193, 9.286], [-10.583, -6.784, 9.286], [-5.149, -3.296, 9.286], [-8.32, 3.682, 9.286], [-12.168, -3.296, 9.286], [-10.398, 3.549, 9.51], [-14.247, -3.429, 9.51], [-7.227, -3.429, 9.51], [-8.152, 1.653, 9.846], [-11.994, -5.315, 9.866], [-15.175, 1.659, 9.875], [-10.243, 1.51, 10.048], [-3.209, 1.517, 10.059], [-17.252, 1.524, 10.082], [-11.848, 4.971, 10.075], [-15.694, -2.009, 10.091], [-8.679, -2.004, 10.084], [-12.329, 1.387, 10.309], [-5.304, 1.396, 10.284], [-9.146, -5.581, 10.32], [-3.099, -0.552, 10.538], [-17.124, -0.551, 10.558], [-10.123, -0.559, 10.554], [-10.405, 6.17, 11.063], [-14.247, -0.804, 11.08], [-7.224, -0.823, 11.073], [-5.037, -2.701, 11.328], [-8.205, 4.282, 11.297], [-12.092, -2.699, 11.321], [-12.29, 3.977, 11.86], [-16.104, -3.0, 11.894], [-9.095, -2.985, 11.883], [-10.089, 1.999, 12.061], [-3.09, 2.006, 12.078], [-17.095, 2.05, 12.127], [-3.589, -1.569, 12.338], [-17.624, -1.603, 12.384], [-10.619, -1.585, 12.36], [-12.132, 1.952, 12.415], [-5.124, 1.964, 12.439], [-8.967, -5.016, 12.425], [-14.2, 1.835, 12.477], [-7.2, 1.816, 12.432], [-11.05, -5.177, 12.547], [-5.064, -0.073, 12.728], [-19.079, -0.085, 12.723], [-12.11, -0.082, 12.777], [-10.23, 6.819, 13.318], [-14.136, -0.108, 13.363], [-7.12, -0.134, 13.209], [-8.748, 3.017, 13.297], [-12.629, -3.915, 13.238], [-15.708, 3.166, 13.27], [-2.067, -0.38, 13.117], [-16.175, -0.29, 13.1], [-9.172, -0.305, 13.149], [-10.05, 4.687, 13.184], [-13.906, -2.252, 13.328], [-6.9, -2.222, 13.343], [-4.182, -2.505, 13.993], [-7.31, 4.229, 13.916], [-11.215, -2.69, 13.917], [-21.455, 6.284, 16.194], [-15.347, 1.738, 15.549], [-15.631, -1.982, 16.11], [-18.962, 2.71, 15.124], [-19.978, -0.85, 15.839], [-23.533, 1.748, 15.48], [-11.558, 2.79, 15.044], [-17.106, 7.738, 15.648], [-9.432, 2.322, 18.865], [-14.272, 5.158, 17.652], [-13.406, 1.113, 19.148], [-18.334, 4.792, 18.884], [-17.502, 0.335, 19.072], [-22.402, 3.686, 18.998], [-21.617, -0.454, 19.301], [-26.388, 2.579, 19.144], [-21.047, 6.393, 22.057], [-15.952, 2.904, 22.057], [-14.847, -1.456, 22.057], [-19.942, 2.032, 22.057], [-18.838, -2.329, 22.057], [-23.933, 1.16, 22.057], [-11.961, 3.777, 22.057], [-17.056, 7.265, 22.057], [-9.413, 2.032, 25.09], [-14.508, 5.521, 25.09], [-13.404, 1.16, 25.09], [-18.499, 4.649, 25.09], [-17.395, 0.288, 25.09], [-22.49, 3.777, 25.09], [-21.386, -0.584, 25.09], [-26.481, 2.904, 25.09]]}, "work_of_adhesion_is_capped": "The calculated work to part is larger than the metal's own work of cohesion, so the work of adhesion is the latter. The work to part is the interface's, and a margin of under about 0.1 J/m² doesn't settle which would break first.", "notes_on_the_results": {"warnings": ["The first layer's atoms have moved sideways against one another by 1.1 Å in rms, so that layer has turned or rearranged under the rest of the film, and the results are for that structure. In PET-MAD this placing takes 1.52 J/m² to part, against a median of 1.55 for all 16."]}, "run_times": ["search of a film's placings with PET-MAD (140 atoms): 125 s on 16 vCPUs (Intel Xeon).", "r²SCAN+rVV10 relaxation of a slab, 5 runs (32 to 140 atoms): 43 to 418 s each on 16 vCPUs (AMD EPYC, Intel Xeon)."]}